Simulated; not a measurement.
{"formula": "Sr3Si2As4", "space_group": "C2/c", "property": "vacancy", "of": {"defect": "Sr vacancy", "site": ["Sr", "4e", 0, 0.8136, 0.25], "charge": 0}, "method": {"name": "r²SCAN+rVV10 supercell, relaxed in a fixed cell", "program": "dft", "known_error": "In 25 pure metals the vacancy's energy was 0.3 eV from the measured one on average and up to 1.1 eV off, and five vacancies other than O's in compounds with a gap were 0.2 to 1.1 eV too low; no alloy or metallic compound was checked, and of magnetic compounds only two oxides, whose O vacancies were 0.3 and 0.9 eV too high."}, "notes": ["It is in a supercell of 72 atoms that repeats every 12.5 Å.", "In the compound the chemical potential of Sr is at most its element's, and wherever it is lower, the vacancy costs less by as much.", "Only the neutral defect was calculated, though in a crystal with a gap a charged one may cost less.", "An element's sites are numbered in the order in which the structure lists them.", "The remaining notes are on the crystal's structure and ground state.", "The gap in r²SCAN+rVV10 is typically 20 to 30% too narrow, by our tests."], "structure": {"cell": {"a": 9.197, "b": 16.824, "c": 7.373, "beta": 122.49}, "sites": [["Sr", "4e", 0, 0.0582, 0.25], ["Sr", "4e", 0, 0.5655, 0.25], ["Sr", "4e", 0, 0.8136, 0.25], ["Si", "8f", 0.1514, 0.3209, 0.3441], ["As", "8f", 0.245, 0.4334, 0.2523], ["As", "8f", 0.2467, 0.1968, 0.2816]], "relaxed_in": "r²SCAN+rVV10", "starting_structure": "a measured one from the Crystallography Open Database"}, "values": {"formation_energy_with_its_atom_put_in_its_element_eV": 5.34, "the_same_with_no_atom_moved_eV": 5.47, "element_as": "fcc Sr (space group Fm-3m, ferromagnetic in r²SCAN+rVV10, unlike the real metal; the moments lower that metal by about 8 meV per Sr atom)", "change_of_net_moment_muB": null}, "ground_state": {"method": "r²SCAN+rVV10", "program": "dft", "energy_above_hull_meV_per_atom": 0, "magnetic_order": "none"}, "notes_on_the_results": {"notes": ["Of the sites that DFT relaxed, the cheapest is Sr3.", "Relaxing moves the nearest atoms: 6 As by under 0.01 Å on average; 2 Si by 0.02 Å outwards.", "It has a moment of 1.69 μB. This cell's electrons don't divide between the spins in whole numbers, as a lone defect's would, so its moment is unsure. The crystal's gap in r²SCAN+rVV10 is 1.17 eV, and the vacancy leaves 2.0 empty states about 0.1 eV above the valence band.", "A learned potential (PET-OMat) gave DFT its first guesses, and found no other low minimum by pushing the atoms around this vacancy. 12 further starting structures for DFT had a new bond between two of the vacancy's anions. Those gave no clearly lower form. Also relaxed: Sr3 from a starting structure with bonded anions, 0.13 eV higher (its largest move is As's 1.10 Å and its shortest new contact is As–As at 2.58 Å); Sr1 from its first guess, 0.18 eV higher (its largest move is Sr's 0.14 Å); Sr2 from its first guess, 0.31 eV higher (its largest move is Sr's 0.12 Å); Sr1 from a starting structure with bonded anions, 0.37 eV higher; Sr1 from a starting structure with bonded anions, 0.49 eV higher; Sr2 from a starting structure with bonded anions, 0.76 eV higher."]}, "run_times": {"this_property": ["The learned potential PET-OMat, relaxations of a supercell with a vacancy (71 atoms, 3 defect positions): 82 s on 16 vCPUs (AMD EPYC).", "r²SCAN+rVV10 relaxation in a fixed cell, 27 runs (4 k-points): from 28 s (71 atoms, 6 steps) to 1.8 min (71 atoms, 11 steps) on 16 vCPUs (AMD EPYC), summing to 28 min.", "r²SCAN+rVV10 single point, 36 runs: from 10 s (18 atoms, 48 k-points) to 90 s (71 atoms, 12 k-points, spin-polarised) on 16 vCPUs (AMD EPYC), summing to 27 min.", "r²SCAN+rVV10 single point (18 atoms, 16 k-points): 16 s on 4 vCPUs (AMD EPYC).", "Together these used 15 vCPU-hours.", "Its runs, timed or not, include those on the perfect crystal, but not any shared ones behind its element's energy."]}}